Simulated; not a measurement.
{"formula": "BaCu2P4", "space_group": "Fddd", "property": "vacancy", "of": {"defect": "Cu vacancy", "charge": 0}, "method": {"name": "r²SCAN supercell, relaxed in a fixed cell", "program": "dft", "known_error": "In 25 pure metals the vacancy's energy was 0.3 eV from the measured one on average and up to 1.1 eV off; no alloy or metallic compound was checked, and of magnetic compounds only two oxides, whose O vacancies were 0.3 and 0.9 eV too high."}, "notes": ["It is in a supercell of 56 atoms that repeats every 10.2 Å.", "In the compound the chemical potential of Cu is at most its element's, and wherever it is lower, the vacancy costs less by as much."], "values": {"formation_energy_with_its_atom_put_in_its_element_eV": 0.68, "the_same_with_no_atom_moved_eV": 0.8, "element_as": "fcc Cu (space group Fm-3m)", "change_of_net_moment_muB": 0.0}, "structure": {"origin_choice": 2, "cell": {"a": 5.436, "b": 10.204, "c": 18.948}, "sites": [["Ba", "8a", 0.125, 0.125, 0.125], ["Cu", "16g", 0.125, 0.125, 0.5033], ["P", "32h", 0.0578, 0.3154, 0.5707]], "relaxed_in": "r²SCAN", "starting_structure": "a calculated one from the Materials Project"}, "ground_state": {"method": "r²SCAN", "program": "dft", "energy_above_hull_meV_per_atom": 0, "magnetic_order": "none"}, "notes_on_the_results": {"notes": ["Relaxing moves the nearest atoms: 4 P by 0.01 Å inwards on average.", "A learned potential (PET-OMat) gave DFT its first guess, and found no other low minimum by pushing the atoms around this vacancy."]}, "run_times": {"this_property": ["The learned potential PET-OMat, relaxations of a supercell with a vacancy (55 atoms, 1 defect position): 40 s on 16 vCPUs (AMD EPYC).", "r²SCAN relaxation in a fixed cell, 2 runs (3×3×3 k-mesh): 44 s (55 atoms, 5 steps) and 47 s (56 atoms, 4 steps) on 16 vCPUs (AMD EPYC).", "r²SCAN single point, 5 runs: from 33 s (55 atoms, 3×3×3 k-mesh) to 2.1 min (55 atoms, 144 k-points) on 16 vCPUs (AMD EPYC), summing to 5.6 min.", "r²SCAN single point (14 atoms, 108 k-points): 12 s on 4 vCPUs (AMD EPYC).", "Together these used 2.1 vCPU-hours.", "Its runs, timed or not, include those on the perfect crystal, but not any shared ones behind its element's energy."]}}